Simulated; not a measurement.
{"fragment": "Al(hfac)(CH3)2", "formula": "AlC7H7O2F6", "abbreviations": {"hfac": "hexafluoroacetylacetonate, C5HO2F6"}, "face": "Ru(0001)", "about": "Part of a network of reactions for the thermal atomic layer deposition of Ru on itself. The slab was cut from the crystal at rev-vdW-DF2's lattice (a = 2.711, c = 4.276 Å), and is 6.4 Å thick, with its lowest 50% of atoms held. In rev-vdW-DF2's tests of this slab with Cl, CO and an adatom, a finer k-mesh than the energies' moved an energy of adsorption by up to 0.01 eV (0.5%), a wider cell (where the site was the same) by 0.01 eV (0.6%), and more held layers by 0.07 eV (3.3%), where the percentages are of those energies' mean size.", "method": "Plane-wave PAW DFT. rev-vdW-DF2 made the structures and vibrations, from starts that learned potentials proposed, and r²SCAN+rVV10, optB88-vdW and RPBE are single points on those structures. optB88-vdW is close kin to rev-vdW-DF2, so their agreement shows little, and RPBE has no dispersion, so it binds large fragments too weakly. A star marks what is adsorbed. Each fragment is alone in its cell on a clean face, where a film that grows is crowded and rough. Energies are electronic, with no zero-point energy unless they say so. The slab is Ru100, with its lowest 50 atoms held, in a cell of 1.59 nm² by 25 Å, with a dipole correction. Its k-mesh is 2×2 shifted for structures and 3×3 shifted for energies, which are extrapolated from a Gaussian smearing of 0.2 eV. Each energy had a search for lower electronic states. rev-vdW-DF2's also tested for a magnet, and the other methods have spin only where it found one. Free molecules and solids were relaxed in rev-vdW-DF2 too, in cells and meshes of their own, and each method has one cutoff for them and the slab. Atoms count as bonded within 1.22 times the sum of their covalent radii plus 0.1 Å, and hollows of different stacking aren't told apart. Wavenumbers are with the slab held still, so by the reduced mass the stretch of a bond to one of its atoms is too low, by up to about half where that atom is much the lighter.", "search": "The learned potential PET-MAD relaxed 112 starts, which were made by docking it at random sites. It then tried 96 changes to the lowest. Another learned potential relaxed 144 more starts. DFT relaxed 3 of the proposed structures.", "known_errors": ["Against 9 binding energies of H, O and small molecules on Ru, Rh and Ir, derived from measurements, the mean absolute error was 0.33 eV (29% of the mean size) in rev-vdW-DF2, 0.49 (43%) in r²SCAN+rVV10, 0.33 (29%) in optB88-vdW and 0.29 (25%) in RPBE. In rev-vdW-DF2, all of them were too strong. RPBE's error is mostly that of NH₃ and two alkanes, which it binds too weakly or not at all. In rev-vdW-DF2, 7 differences between them of over 0.2 eV (0.61 on average) were 25% off, and 100% had the right sign. So rev-vdW-DF2 missed our pass mark (0.2 eV and 25%, with differences under 50% off and 85% right in sign). Trends between faces are barely tested. No measured case had a halogen, a precursor or a large ligand, or was on Mo or a compound.", "In all 26 whole reactions that were checked against tabulated enthalpies (of metal halides, carbonyls and RuO₄), all four methods put the way from the gaseous precursor to the film too far uphill, by a mean 1.6 to 1.9 eV a molecule (47% to 57% of the mean size). Their spread doesn't show this error, and how it's shared among the steps is unknown.", "A random 75 early fragments were searched again, about three times as hard and from another seed. In rev-vdW-DF2 that found a state over 0.1 eV lower (3% of a mean formation energy) in 6 of them, by at most 0.8 eV. The larger ones among them had had about 50 to 65 starts on PET-MAD, where later ones have 112."], "first_starts_that_became_something_else_on_PET-MAD": {"Al(hfac)(CH3)* + CH3*": 72, "Al(hfac)* + 2 CH3*": 4, "Al(CF2C(O)CHC(CF3)O)(CH3)2* + F*": 2, "AlH(CF3C(O)CC(CF3)O)(CH3)* + CH3*": 1}, "adsorption_energy_eV": {"reaction": "Al(hfac)(CH3)2(g) → Al(hfac)(CH3)2*", "rev-vdW-DF2": -2.75, "r²SCAN+rVV10": -3.51, "optB88-vdW": -2.74, "RPBE": 0.16, "range": "3.67 eV, 160% of their mean size (0.77 eV without RPBE)", "signs": "differ, but only by RPBE's"}, "formation_energy_eV": {"reaction": "Al(solid) + 7 CH4(g) + 2 H2O(g) + 6 HF(g) → Al(hfac)(CH3)2* + 15.5 H2(g)", "rev-vdW-DF2": 6.41, "r²SCAN+rVV10": 6.46, "optB88-vdW": 5.92, "RPBE": 11.21, "range": "5.29 eV, 71% of their mean size (0.54 eV without RPBE)", "signs": "agree"}, "desorption": {"about": "Whole, by detailed balance with an ideal gas, assuming that every collision sticks with no barrier, on 15 sites a nm². It may react sooner. The adsorbate's atoms vibrate harmonically on a rigid slab, with imaginary modes and those under 50 cm⁻¹ raised to that, which understates the entropy of what is loosely bound.", "°C": [200, 300, 400], "rev-vdW-DF2_zero_point_change_on_adsorbing_eV": -0.06, "free_energy_of_adsorption_at_10_Pa_eV": {"rev-vdW-DF2": [-1.13, -0.77, -0.43], "r²SCAN+rVV10": [-1.88, -1.53, -1.19], "optB88-vdW": [-1.12, -0.77, -0.43]}, "log10_rate_constant_per_s": {"rev-vdW-DF2": [-8.3, -3.2, 0.4], "r²SCAN+rVV10": [-16.4, -9.8, -5.3], "optB88-vdW": [-8.3, -3.1, 0.4], "range": [8.1, 6.7, 5.7]}, "unbound_at_this_structure_or_too_weakly_bound_for_a_rate_in": ["RPBE"]}, "in_rev-vdW-DF2": {"bonded": "C to 1 Ru (×4); H to 1 Ru; O to 1 Ru (×2)", "bonds_to_the_slab_Å": {"C2–Ru(s)": [2.42], "H4–Ru(s)": [1.99], "O10–Ru(s)": [2.13], "C11–Ru(s)": [2.2], "C12–Ru(s)": [2.22], "C14–Ru(s)": [2.15], "O15–Ru(s)": [2.21]}, "own_bonds_Å": {"Al1–C2": 2.02, "C2–H4": 1.14, "Al1–C6": 1.95, "Al1–O10": 1.85, "O10–C11": 1.43, "C11–C12": 1.48, "C12–C14": 1.45, "Al1–O15": 1.84, "C14–O15": 1.41, "C14–C16": 1.52, "C16–F17": 1.38, "C16–F18": 1.35, "C16–F19": 1.35, "C11–C20": 1.53, "C20–F21": 1.36, "C20–F22": 1.36, "C20–F23": 1.36}, "bader_charge_e": -1.06, "bader_charges_e": {"Al1": 2.4, "C2": -0.75, "C6": -0.7, "O10": -1.22, "C11": 0.36, "C12": -0.12, "C14": 0.4, "O15": -1.22, "C16": 1.71, "F17": -0.63, "F18": -0.62, "F19": -0.64, "C20": 1.72, "F21": -0.62, "F22": -0.64, "F23": -0.64}, "work_function_eV": {"clean": 5.29, "with_it": 5.21}, "d_band_centre_of_the_bonded_atoms_when_clean_eV": -1.46, "largest_move_of_a_slab_atom_Å": 0.14, "wavenumbers_cm-1": "51 56 60 62 76 85 95 99 112 123 148 162 189 197 209 224 259 278 282 293 304 349 359 405 419 451 482 487 517 523 536 580 585 590 594 615 648 659 673 681 690 746 763 779 874 929 959 1025 1050 1080 1090 1129 1168 1192 1203 1217 1257 1264 1371 1386 1404 1408 2439 2907 2936 2974 2998 3032 3050", "structure_Å": "Al1 0.00 0.00 2.87; C2 0.30 1.95 2.48; H3 -0.56 2.34 3.06; H4 0.44 2.81 1.73; H5 1.22 2.07 3.09; C6 -0.03 -0.15 4.81; H7 0.87 0.32 5.24; H8 -0.05 -1.19 5.17; H9 -0.90 0.36 5.25; O10 -1.45 -0.79 2.03; C11 -1.72 -2.20 2.06; C12 -0.48 -3.01 2.14; H13 -0.61 -4.00 2.59; C14 0.88 -2.51 2.12; O15 1.24 -1.15 2.14; C16 1.88 -3.28 2.97; F17 3.17 -3.05 2.55; F18 1.84 -2.90 4.26; F19 1.68 -4.62 2.93; C20 -2.75 -2.50 3.15; F21 -2.28 -2.18 4.39; F22 -3.06 -3.81 3.18; F23 -3.89 -1.79 2.98; Ru(s) 0.35 1.72 0.08; Ru(s) -1.08 -0.59 -0.05; Ru(s) -2.34 -2.90 0.08; Ru(s) 0.40 -3.04 0.10; Ru(s) 1.71 -0.65 0.04"}, "doubts": ["Some of these results are doubtful; see the notes after them."], "notes_on_the_results": {"doubts": ["In DFT 2 of its 3 starts didn't stay whole, and the lowest of those became Al(hfac)(CH3)* + CH3*, so this minimum may be a high and short-lived one, whose energy is no guide to how strongly the face binds it."]}, "run_times": ["a search for a fragment's poses with the learned potential PET-MAD (123 atoms): 1,066 s on 16 vCPUs (Intel Xeon).", "relaxations with a learned potential, and not DFT (123 atoms): 31 s on one shared H100.", "rev-vdW-DF2 relaxation of a slab, 4 runs (100 to 123 atoms): 82 to 912 s each on 16 vCPUs (AMD EPYC).", "rev-vdW-DF2 single point on a slab, with a search for lower electronic states, 3 runs (100 to 123 atoms): 47 to 1,334 s each on 16 vCPUs (AMD EPYC).", "r²SCAN+rVV10 single point on a slab, with a search for lower electronic states, 2 runs (100 to 123 atoms): 266 to 465 s each on 16 vCPUs (AMD EPYC).", "optB88-vdW single point on a slab, with a search for lower electronic states, 2 runs (100 to 123 atoms): 78 to 460 s each on 16 vCPUs (AMD EPYC, Intel Xeon).", "RPBE single point on a slab, with a search for lower electronic states, 2 runs (100 to 123 atoms): 54 to 106 s each on 16 vCPUs (AMD EPYC, Intel Xeon).", "rev-vdW-DF2 force constants of an adsorbate by finite differences in the DFT code, 4 runs (123 atoms): 1,279 to 4,800 s each on 16 vCPUs (AMD EPYC, Intel Xeon)."]}